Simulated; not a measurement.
{"formula": "Sr3Ga2Sn4", "space_group": "C2/m", "property": "electric field gradients and quadrupole couplings", "method": {"name": "r²SCAN", "program": "dft", "known_error": "In our tests on 74 crystals, 83 quadrupole couplings of various elements lay typically 10% from the measured ones, and within 25% four times in five, though small ones can be far off."}, "notes": ["The gradients are for atoms at rest. Vzz is the tensor's principal value of largest size. A coupling is the size of eQVzz/h, for the isotope's tabulated quadrupole moment Q (Stone, IAEA, INDC(NDS)-0833, 2021). A site's number counts its element's sites in the structure's order.", "Spin–orbit coupling is left out, which can move the gradients at and beside Sn. In our tests it moved some heavy elements' by next to nothing, and Bi's in Bi₂Se₃ by over half."], "caution": "Some of these results are doubtful; see the notes after them.", "structure": {"cell": {"a": 12.948, "b": 4.542, "c": 9.547, "beta": 108.19}, "sites": [["Sr", "2a", 0, 0, 0], ["Sr", "4i", 0.3811, 0, 0.3155], ["Ga", "4i", 0.2919, 0, 0.6491], ["Sn", "4i", 0.1006, 0, 0.3872], ["Sn", "4i", 0.2967, 0, 0.9444]], "relaxed_in": "r²SCAN", "starting_structure": "a calculated one from the Alexandria database"}, "values": {"sites": {"Sr1": {"Vzz_1e21_V_per_m2": -2.33, "asymmetry": 0.74, "isotope": "87Sr", "quadrupole_coupling_size_MHz": 17.2, "highest_NQR_line_MHz": 2.74}, "Sr2": {"Vzz_1e21_V_per_m2": -1.84, "asymmetry": 0.59, "isotope": "87Sr", "quadrupole_coupling_size_MHz": 13.5, "highest_NQR_line_MHz": 2.19}, "Ga": {"Vzz_1e21_V_per_m2": 4.52, "asymmetry": 0.82, "Vzz_axis": "at 89° to its shortest bond (to Sn)", "isotope": "69Ga", "quadrupole_coupling_size_MHz": 18.7, "highest_NQR_line_MHz": 10.3}, "Sn1": {"Vzz_1e21_V_per_m2": 5.55, "asymmetry": 0.93}, "Sn2": {"Vzz_1e21_V_per_m2": -14.8, "asymmetry": 0.09}}}, "ground_state": {"method": "r²SCAN", "program": "dft", "energy_above_hull_meV_per_atom": 45, "magnetic_order": "none"}, "notes_on_the_results": {"notes": ["By Löwdin's projections, Ga's p orbital along the axis of Vzz holds 0.61 electrons, and the two across it 0.73 each on average. These counts move charge from anions to cations, so they compare only between sites with like neighbours, and to about 0.03 electron. In our tests an imbalance of under 0.2 electron followed the gradient poorly.", "At Sr1, Sr2, Sn1 and Sn2, a coarser mesh of k-points may change the gradient by up to a quarter, or by 0.04 × 10²¹ V/m² where it is small.", "Where the asymmetry is near 1, Vzz's sign and axis say little."]}, "run_times": {"this_property": ["r²SCAN single point with electric field gradients, 2 runs (9 atoms): 16 s (768 k-points) and 31 s (1,600 k-points) on 16 vCPUs (AMD EPYC).", "r²SCAN single point (9 atoms, 392 k-points): 13 s on 16 vCPUs (AMD EPYC).", "Together these used 16 vCPU-minutes."]}}